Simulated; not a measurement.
{"formula": "C10H14Cl2N4O7P2", "space_group": "C2/c", "property": "point defect", "of": {"defect": "F on O's site", "site": ["O", "8f", 0.1573, 0.2962, 0.7824]}, "method": {"name": "HSE06 supercell at one k-point, with the atoms held where r²SCAN+rVV10 left them after a search in PBEsol, and corrected for its size", "program": "VASP 6.6.1, with our DFT code for the band gap and the permittivities, and pydefect 0.10.1 for the correction"}, "notes": ["Charges from +1 to −1 were calculated, in a supercell of 78 atoms whose images lie 10.1 Å apart. There, at one mean-value k-point, away from Γ, VASP relaxed 13 defect structures with PBEsol, and then, with r²SCAN+rVV10, the best at each charge that the defect held. A relaxation stops, often at its first step in the second functional, once it is predicted to gain under 4 meV more in the first or 8 meV in the second, and that gain is counted. One that runs out of steps may have up to 50 meV left. The size correction (after Kumagai and Oba) uses a static permittivity of 3.9 to 4.7 by axis. Of three sites it is on the one that is lowest at a charge of +1, by 0.01 and 1.07 eV in PBEsol. Its other charges were started only there, and on another site its levels may differ. Of the four sites that O has, only three were calculated.", "Only the nearest neighbours are listed, so longer bonds may be left out.", "The remaining notes are on the crystal's structure and ground state.", "In a crystal of molecules, the gap in r²SCAN+rVV10 was typically 35 to 45% narrower than by G₀W₀ in our tests."], "caution": "Some of these results are doubtful; see the notes after them.", "values": {"host_band_gap_eV": 3.61, "stable_charges": null, "transition_levels": [{"charges": "+1/-1", "above_valence_band_eV": null, "below_conduction_band_eV": null}]}, "structure": {"cell": {"a": 16.771, "b": 11.08, "c": 11.107, "beta": 129.59}, "sites": [["C", "8f", 0.1222, 0.1736, 0.4041], ["C", "8f", 0.123, 0.2126, 0.1937], ["C", "8f", 0.1276, 0.2993, 0.4312], ["C", "8f", 0.1315, 0.334, 0.2214], ["C", "8f", 0.1325, 0.3783, 0.3411], ["H", "8f", 0.1041, 0.0445, 0.2515], ["H", "8f", 0.1249, 0.0013, 0.4709], ["H", "8f", 0.119, 0.1731, 0.1008], ["H", "8f", 0.1096, 0.1125, 0.5664], ["H", "8f", 0.129, 0.3298, 0.5253], ["H", "8f", 0.1374, 0.475, 0.3605], ["H", "8f", 0.2277, 0.3175, 0.8852], ["P", "8f", 0.1023, 0.1914, 0.7986], ["O", "4e", 0, 0.7415, 0.25], ["O", "8f", 0.0682, 0.0935, 0.6807], ["O", "8f", 0.1573, 0.2962, 0.7824], ["O", "8f", 0.1662, 0.148, 0.9651], ["N", "8f", 0.1213, 0.0909, 0.4892], ["N", "8f", 0.1182, 0.1363, 0.2837], ["Cl", "8f", 0.1421, 0.4304, 0.1105]], "relaxed_in": "r²SCAN+rVV10", "starting_structure": "a measured one from the Crystallography Open Database"}, "ground_state": {"method": "r²SCAN+rVV10", "program": "our DFT code", "energy_above_hull_meV_per_atom": 172, "magnetic_order": "none"}, "notes_on_the_results": {"notes": ["VASP then ran HSE06 on two of the defect's structures and on the perfect cell, with the atoms held. Those are the states that were stable in r²SCAN or might become so, and the hybrid hasn't tested any other charge. The valence-band top is the perfect cell's highest level, moved by r²SCAN's step from its k-point to the true top, and the gap of 3.6 eV is HSE06's by our DFT code.", "The study in r²SCAN has these doubts. At a charge of −1, but for the move of the conduction-band bottom to HSE06's, electrons are bound hardly more deeply than in the perfect crystal, if at all, and may lie on the host. So that charge isn't counted. Whether a charge more negative than +1 is stable isn't known, since that turns on an energy that this method can't give. The hybrid ran only on its structures, so a level beside a charge of −1 isn't settled here either.", "As the Fermi level rises through the gap, the defect's charge seems to go from +1 to −1. (+1/−1) isn't settled: at a charge of 0, the search for a trapped electron found only one that has at most a quarter of its orbital on any one atom, and whose depth this method can't give. Such a carrier can still be a small polaron that one atom shares with its neighbours. By r²SCAN or r²SCAN+rVV10, with the self-interaction taken out, most that we examined had over two thirds of their orbital on seven atoms. Whatever that state's energy, the charges +1 and −1 cross 2.96 eV above the valence-band top and 0.65 eV below the conduction-band bottom, so the donor level is at least that deep. The charge of −1 may not be stable at all, since the state at a charge of 0 may lie lower.", "Counting from the valence-band top, the study from r²SCAN+rVV10's energies, in the same gap, has (+1/−1) unsettled at 2.81 eV. Not all of that study's levels are settled.", "At a charge of +1, it has 1 P at 1.59 Å and 1 H at 1.78 Å, where O had 1 H at 1.02 Å and 1 P at 1.56 Å. At a charge of −1, it has 1 P at 1.80 Å and 2 H at 2.07 Å, where O had 1 H at 1.02 Å and 1 P at 1.56 Å, and lies 1.5 Å off the site.", "At a charge of −1, HSE06 leaves a force of 0.8 eV/Å, net of any in the perfect cell, on an atom, so that state might gain up to some tenths of an eV by relaxing.", "At a charge of +1 and −1 at least one starting structure didn't settle, or rearranged the whole cell, and is left out.", "HSE06 often makes so wide a gap too narrow, by a few tenths of an eV or, in the widest, by over 2 eV, so levels may lie further from one edge or both than is given, and one just inside the true gap may be missed."], "on_the_method": {"known_error": "Twenty donors' levels were 0.13 eV from measured ones on average, but the eight deeper than 0.1 eV were 0.3 off and the worst 1.2."}}, "run_times": {"this_property": ["Our DFT code, r²SCAN single point, 2 runs (78 atoms): 9 s (16 k-points) and 25 s (60 k-points) on 16 vCPUs (Intel Xeon).", "Our DFT code, r²SCAN single point with band energies, 3 runs (78 atoms): from 20 s (3×3×3 k-mesh, bands at 4 k-points) to 31 s (16 k-points, bands at 25 k-points) on 16 vCPUs (Intel Xeon), summing to 77 s.", "Our DFT code, HSE06 single point with band energies (78 atoms, 16 k-points, bands at 1 k-point): 4.8 min on 32 vCPUs (Intel Xeon).", "Our DFT code, r²SCAN DFPT Γ-point phonons, permittivity and Born charges with their ground state (78 atoms, 24 k-points, further k-points of its own for the field's response): 9.4 min on 16 vCPUs (Intel Xeon).", "pydefect, finite-size charge corrections, 22 runs: 2 to 3 s each on 4 vCPUs, summing to 52 s.", "Its runs, timed or not, include those on the perfect crystal, and the semilocal search for the defect's structures."]}}